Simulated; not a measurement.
{"formula": "Co4NiPt4", "space_group": "I4/mmm", "property": "relaxed structure and formation energy", "method": {"name": "r²SCAN", "program": "dft", "known_error": "On magnetic metals in our tests, it missed measured formation enthalpies by 0.08 eV per atom and volumes by 2% on average. Its competing phases and elements may have used any of our builds. Put on one zero, their energies agreed within 0.13 meV per atom in nine of ten, but about one magnetic run in fifty ended in another state."}, "notes": ["A learned potential took the relaxation's first steps, and DFT finished it. No distortion of lower symmetry was looked for, except any that an order of spins or orbitals brings, so the crystal may be unstable against one.", "The values with spin–orbit coupling rest on a further run, with no atom moved and the spins started along c. All the others leave it out.", "The hull is built from a list of measured and predicted phases of these elements, in the same method. Most of those were relaxed by a learned potential and then loosely by DFT, which in a few left the potential's cell as it was.", "In our tests the cohesive energies of 22 transition metals missed by 0.4 eV per atom on average, and a compound carries its elements' errors in proportion.", "The states at the Fermi level are averaged over about 0.1 eV.", "The formation energy is relative to ferromagnetic fcc Co (lower in r²SCAN than its usual form), ferromagnetic fcc Ni and fcc Pt.", "Our list of phases has no other structure of this formula, so none was compared.", "r²SCAN puts the magnetic metals Cr, Fe and Co too low in energy beside many of their compounds, so one that has been made can seem unstable, most of all where that element is among its competing phases. In our tests, the formation energies of CoSb, Co₂P, Zr₂Co, HfCo₂, FeGe, FeSi and Cr₃Si lay about 0.1 to 0.2 eV per atom above measured ones, but those of Pt's alloys with Cr or Fe (CrPt₃, FePt, FePt₃ and Fe₃Pt) lay about as far below.", "r²SCAN can give a metal moments that are too large, or that the real one lacks, and can choose the wrong order."], "values": {"formation_energy_eV_per_atom": -0.081, "energy_above_hull_meV_per_atom": 54, "cohesive_energy_eV_per_atom": 5.22, "band_gap_eV": 0.0, "states_at_fermi_level_per_eV_per_atom": 0.75, "unenhanced_sommerfeld_coefficient_mJ_per_K2_per_mol_of_atoms": 1.76, "density_g_per_cm3": 15.24, "volume_Å3_per_atom": 13.01, "magnetic_order": "ferromagnetic", "kind_of_order_is_decided_in_this_method": true, "net_moment_μB_per_formula_unit": 10.24, "formation_energy_with_spin_orbit_eV_per_atom": -0.074, "band_gap_with_spin_orbit_eV": 0.0, "states_at_fermi_level_with_spin_orbit_per_eV_per_atom": 0.78, "dimensions_of_bonding": 3, "is_polar": false, "nearest_neighbours_Å": {"Co–Co": 2.41, "Ni–Pt": 2.63}, "neighbours": {"Co": "5 Co (1 at 2.41 and 4 at 2.50 Å), 6 Pt (2 at 2.67 and 4 at 2.70 Å) and 1 Ni at 2.79 Å [cuboctahedron]", "Ni": "8 Pt at 2.63 Å and 4 Co at 2.79 Å [cuboctahedron]", "Pt": "2 Ni at 2.63 Å, 4 Pt (2 at 2.64 and 2 at 2.66 Å) and 6 Co (2 at 2.67 and 4 at 2.70 Å) [cuboctahedron]"}, "shortest_distances_of_other_pairs_Å": {"Ni–Ni": 3.67}, "lowest_mixture_of_other_formulas": [{"formula": "Co3NiPt4", "space_group": "I4/mmm", "share_of_atoms": 0.778, "formation_energy_eV_per_atom": -0.14, "structure_is_from": "Alexandria"}, {"formula": "Co3Pt", "space_group": "P6_3/mmc", "share_of_atoms": 0.167, "formation_energy_eV_per_atom": -0.117, "structure_is_from": "the Materials Project"}, {"formula": "Co2NiPt", "space_group": "Cmcm", "share_of_atoms": 0.056, "formation_energy_eV_per_atom": -0.117, "structure_is_from": "our own calculations"}], "energy_above_that_mixture_meV_per_atom": 54}, "structure": {"cell": {"a": 7.989, "c": 3.67}, "sites": [["Co", "8i", 0.3494, 0, 0], ["Ni", "2a", 0, 0, 0], ["Pt", "8h", 0.3338, 0.3338, 0]], "relaxed_in": "r²SCAN", "before_relaxation": {"source": "a calculated one from the Alexandria database", "space_group": "I4/mmm", "cell": {"a": 8.054, "c": 3.687}, "sites": [["Co", "8i", 0.3479, 0, 0], ["Ni", "2a", 0, 0, 0], ["Pt", "8h", 0.3335, 0.3335, 0]]}}, "run_times": {"relaxation_and_ground_state": ["The learned potential PET-OMat, first guess at the structure, which DFT may not use (9 atoms): 6 s on 4 vCPUs (AMD EPYC).", "r²SCAN single point, 11 runs: from 13 s (9 atoms, 81 k-points, spin-polarised) to 92 s (18 atoms, 160 k-points, spin-polarised, light settings) on 4 vCPUs (Intel Xeon), summing to 6.4 min.", "r²SCAN single point, 8 runs (spin-polarised): from 8 s (18 atoms, 160 k-points, light settings) to 45 s (18 atoms, 400 k-points) on 16 vCPUs, summing to 2.8 min.", "r²SCAN relaxation, 7 runs (spin-polarised): from 14 s (9 atoms, 320 k-points, 6 steps) to 2.3 min (18 atoms, 180 k-points, 9 steps) on 16 vCPUs (Intel Xeon), summing to 9.0 min.", "r²SCAN single point with band energies (9 atoms, 1,029 k-points, bands at 229 k-points, spin-polarised): 18 s on 16 vCPUs (Intel Xeon).", "r²SCAN single point with density of states (9 atoms, 192 k-points, 1,536-point k-mesh for the density of states, spin-polarised): 16 s on 16 vCPUs (Intel Xeon).", "r²SCAN+SOC single point with density of states (9 atoms, 192 k-points, 1,536-point k-mesh for the density of states): 56 s on 16 vCPUs (Intel Xeon).", "Together these used 4.0 vCPU-hours."]}}